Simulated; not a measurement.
{"formula": "BiVO4", "space_group": "I4_1/amd", "property": "band gap", "method": {"name": "HSE06, without phonons or spin–orbit coupling, but for the values that name the coupling", "program": "dft", "known_error": "In our tests on 25 oxides of early transition metals to which it gave 2 to 4 eV, HSE06 missed the measured gap, mostly an edge of absorption, by 0.4 eV on average, and was usually too wide."}, "notes": ["HSE06's band edges were sought on its k-mesh, at points where the ground state's bands lie at or near their edges, and where its own levels pointed to a narrower gap. So a place that symmetry doesn't fix is usually taken from those bands, and is only rough.", "The change that spin–orbit coupling makes to the gap is from HSE06 made self-consistent with it.", "Coordinates of k are in the reciprocal axes of the conventional cell."], "structure": {"origin_choice": 2, "cell": {"a": 7.303, "c": 6.441}, "sites": [["Bi", "4a", 0, 0.75, 0.125], ["V", "4b", 0, 0.25, 0.375], ["O", "16h", 0, 0.069, 0.2059]], "relaxed_in": "r²SCAN", "starting_structure": "a measured one from the Crystallography Open Database"}, "values": {"band_gap_eV": 3.74, "gap_type": "direct", "valence_top_at": "near k = (0.02, 0, 0.66)", "conduction_bottom_at": "near k = (0.02, 0, 0.66)", "least_direct_gap_eV": 3.74, "band_gap_with_spin_orbit_eV": 3.47, "least_direct_gap_with_spin_orbit_eV": 3.47}, "ground_state": {"method": "r²SCAN", "program": "dft", "energy_above_hull_meV_per_atom": 0, "band_gap_eV": 2.87, "band_gap_with_spin_orbit_eV": 2.66, "magnetic_order": "none"}, "run_times": {"this_property": ["HSE06 single point with band energies, 2 runs (12 atoms, bands at 3 k-points): 18 s (3×3×3 k-mesh) and 31 s (4×4×4 k-mesh) on 16 vCPUs (AMD EPYC).", "HSE06+SOC single point with band energies (12 atoms, 3×3×3 k-mesh, bands at 3 k-points): 80 s on 16 vCPUs (AMD EPYC).", "Together these used 34 vCPU-minutes."]}}